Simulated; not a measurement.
{"formula": "CdMn2SnO6", "space_group": "R3", "property": "orbital make-up of the electronic states", "method": {"name": "r²SCAN+U (U = 1.7 eV on Mn), with Löwdin's projections of the states", "program": "our DFT code", "known_error": "In our tests on eleven compounds of Cr to Ni, VASP's U, which acts on other orbitals than our DFT code's, gave the d states 1 to 9 points more of the valence edge, in one made the lowest empty state another band's, and moved the d states' centre up by up to 0.4 eV and the anion's p down by up to 0.6 in the five where those were compared, while another choice of orbitals often changes a share by 10 to 60% of itself."}, "notes": ["Our DFT code projects the states on free atoms' orbitals, made orthogonal by Löwdin's method, and our own script averages over energy, so counts and shares are approximate.", "A shell's centre is the mean energy of the middle 80% of its filled states, over all its element's atoms, and its marks are the means around their 10% and 90% points. Its count includes its share of the bonds, so a formally empty shell has one too.", "What a shell has below the lowest energy that is counted, as in the 2s bands of N, O and F, is left out, so its count can be short.", "In our tests against measurement (in arXiv:1505.05245 and arXiv:2007.11150), r²SCAN put the d states of Zn and Cd 1.6 to 3.2 eV too high.", "Energies are from the valence-band top, and states are counted down to −12 eV, or −17 for Cd 4d and Sn 5s. A shell may have gaps between its marks, so its centre is a mean and needn't be a level. Weight in a distant band can pull a mark far out, and the centre too.", "The U lowers the filled states of the shell that it acts on and raises the empty ones, so these figures depend on its size.", "The shares of the highest filled and the lowest empty state are means over any states that are degenerate with them. Those within 0.3 eV can differ, since a flatter band nearby can outweigh that state.", "The rest of the states lies in shells that aren't named, such as most elements' outer s, or in no orbital, as between the atoms. Most metals' empty p shells aren't projected on, so their neighbours' counts and shares take in part of that weight.", "These states are calculated without spin–orbit coupling, which would split Sn 5p.", "The remaining notes are on the crystal's structure and ground state.", "In our tests on oxides, the gap in r²SCAN with a U missed measured ones by 0.5 eV on average, and was about as often too wide as too narrow.", "r²SCAN+U can choose the wrong magnetic order, or give one to a crystal that really has none."], "values": {"filled_shells": {"Cd 4d": {"electrons_per_atom": 9.9, "centre_eV": -7.49, "lower_mark_eV": -8.0, "upper_mark_eV": -5.4}, "Mn 3d": {"electrons_per_atom": 4.9, "centre_eV": -3.79, "lower_mark_eV": -6.3, "upper_mark_eV": -1.1}, "Sn 5s": {"electrons_per_atom": 0.6, "centre_eV": -7.38, "lower_mark_eV": -8.4, "upper_mark_eV": -4.4}, "Sn 5p": {"electrons_per_atom": 0.9, "centre_eV": -5.01, "lower_mark_eV": -6.9, "upper_mark_eV": -2.8}, "O 2p": {"electrons_per_atom": 5.1, "centre_eV": -3.72, "lower_mark_eV": -6.5, "upper_mark_eV": -1.7}}, "shares_within_0.3_eV_of_the_valence_band_top_percent": {"O 2p": 49, "Mn 3d": 46, "the rest": 4}, "shares_within_0.3_eV_of_the_conduction_band_bottom_percent": {"Mn 3d": 48, "O 2p": 42, "Sn 5p": 2, "the rest": 9}, "shares_of_the_highest_filled_state_percent": {"O 2p": 52, "Mn 3d": 45, "the rest": 3}, "shares_of_the_lowest_empty_state_percent": {"Mn 3d": 49, "O 2p": 37, "Sn 5p": 2, "the rest": 12}, "other_spins_edge_below_the_valence_band_top_eV": 1.53, "other_spins_edge_above_the_conduction_band_bottom_eV": 0.96, "top_and_bottom_have_opposite_spins": false}, "structure": {"cell": {"a": 5.258, "c": 14.441}, "sites": [["Cd", "3a", 0, 0, 0], ["Mn", "3a", 0, 0, 0.2138], ["Mn", "3a", 0, 0, 0.7282], ["Sn", "3a", 0, 0, 0.5215], ["O", "9b", 0.0371, 0.366, 0.7972], ["O", "9b", 0.0666, 0.7292, 0.284]], "relaxed_in": "r²SCAN+U (U = 1.7 eV on Mn)", "starting_structure": "a calculated one from the Alexandria database"}, "ground_state": {"method": "r²SCAN+U", "program": "our DFT code", "energy_above_hull_meV_per_atom": 50, "magnetic_order": "ferromagnetic"}, "run_times": {"this_property": ["Our DFT code, r²SCAN+U single point with density of states (10 atoms, 7×7×7 k-mesh, 13×13×13 k-mesh for the density of states, spin-polarised): 91 s on 16 vCPUs (Intel Xeon)."]}}